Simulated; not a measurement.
{"material": "amorphous Ta₀.₉Nb₀.₁O₂.₁₄N₀.₂₄ on monolayer WSe₂", "family": "amorphous insulators on monolayer channels", "design": {"channel": "WSe2", "host": "Ta", "guest": "Nb", "share": 0.1, "nitrogen": 0.1}, "what": "one periodic stack of amorphous Ta₀.₉Nb₀.₁O₂.₁₄N₀.₂₄ and monolayer WSe₂, with two interfaces", "formula": "Nb4Ta31W12H8N9O78Se24", "method": "A stack is periodic, with one perfect trigonal prismatic sheet of 12 formula units between the two faces of a film of the insulator. The film was melted and quenched alone by the learned potential PET-MAD, with every mass set to 25 u, and four hydrogens on each face, which extra anions balance (two H₂O in an oxide). Restraints kept it within 21 Å, the anions apart, and each hydrogen on an anion near its face. That potential, with D3's dispersion, laid the sheet on the film and set the stack's height. Then r²SCAN+rVV10 relaxed its atoms for up to about eight steps at Γ, and r²SCAN at one other k-point lined up the sheet and the film's middle by the potentials at their atoms. The insulator's edges are medians over 6 cells of the glass alone, which PET-MAD quenched and r²SCAN relaxed. They are from PBE0 with 1/ε∞ of exact exchange, in one snapshot of PET-MAD's zero-point and 300 K vibrations. The sheet is cut from the 2H crystal, as r²SCAN+rVV10 relaxes that. Its edges are the free sheet's in HSE06, each moved as spin–orbit coupling moves r²SCAN's. The code is our DFT code, but for the crystal, the spin–orbit shifts and the glass's ε∞, which are VASP's.", "check_against_measurements": {"summary": "This method failed its check, against 20 barriers for holes by photoemission on MoS₂ and WS₂ of one or more layers. A change of insulator was 1.31 eV off (root mean square), where 0.5 was allowed and predicting no change gives 1.28. The values were 1.0 eV off, and the worst, one each of TiO₂ and ZnO, 2.5 eV. Three changes of channel on silica were 0.95 eV off, against 0.57. Six conduction edges by internal photoemission were from 0.4 eV too low to 1.4 eV too high. These figures are from before hydrogen was tethered to the anions in the melt. The channel's gap, which the barrier for electrons subtracts, is unchecked, as are the density, the permittivity and the bonds.", "properties": {}}, "caveats": ["The barriers rest on the dipoles of the film's faces, which the potential and the assumed amount of hydrogen set, and the standard errors leave that out. The potential feels no long-range field, and nothing keeps a film unpolarised. So a stack's barriers are for the film's middle, between faces whose own can differ by 2 eV. An insulator that is grown on a sheet may meet it quite differently, and its screening of the sheet's gap isn't included.", "A stack has a gap if r²SCAN gives it over 0.3 eV at its one k-point. The others are averaged in, and the mean is unsound if they are the majority.", "By our own rule, a cell is partly crystallised if its cations' strongest Bragg peak is over half a perfect crystal's. Glassy ones have 0.15 to 0.4 of it, and some lie between.", "The hybrid's gaps of these glasses can miss those of real films by about 2 eV either way. Silica's is 9.9 eV against a measured 8.9 (Afanas'ev and Stesmans, 2000).", "The quick quench leaves defects in some films, such as molecules of water, or silicon with under four anions."], "this_stack": {"electron_barrier_ev": 0.008, "hole_barrier_ev": 2.807, "r2scan_gap_at_one_k_point_ev": 1.509}, "mean_of_all_stacks": {"electron_barrier_ev": 0.077, "hole_barrier_ev": 2.743, "percent_with_a_gap": 87.5}, "partly_crystallised": false, "strongest_bragg_peak_of_the_cations": 0.194, "closest_pair_across_without_hydrogen": {"atoms": "Se–O", "angstrom": 3.1}, "hydrogens_on_no_anion": 0, "oxygens_with_two_or_more_hydrogens": 0, "quench_ps": 14.7, "structure_from_learned_potential": {"lattice_angstrom": [[11.424, 0.0, 0.0], [-5.712, 9.894, 0.0], [0.0, 0.0, 27.354]], "sites_fractional": [["W", 0.175, 0.6699, 0.0613], ["Se", 0.842, 0.3371, 0.0015], ["Se", 0.8406, 0.3356, 0.1223], ["W", 0.3419, 0.0037, 0.0616], ["Se", 0.0073, 0.6697, 0.0013], ["Se", 0.0075, 0.6695, 0.1218], ["W", 0.1743, 0.1712, 0.0614], ["Se", 0.841, 0.8362, 0.0008], ["Se", 0.8408, 0.8367, 0.1227], ["W", 0.342, 0.5039, 0.0609], ["Se", 0.0072, 0.1698, 0.0005], ["Se", 0.0073, 0.1698, 0.1224], ["W", 0.5087, 0.8367, 0.0616], ["Se", 0.1747, 0.5034, 0.0004], ["Se", 0.1746, 0.5025, 0.1214], ["W", 0.5078, 0.337, 0.0616], ["Se", 0.1743, 0.0039, 0.0016], ["Se", 0.1745, 0.0043, 0.122], ["W", 0.6743, 0.6703, 0.0618], ["Se", 0.3417, 0.3372, 0.0004], ["Se", 0.3411, 0.3376, 0.1221], ["W", 0.8406, 0.0029, 0.0616], ["Se", 0.509, 0.6709, 0.0004], ["Se", 0.5072, 0.6698, 0.1224], ["W", 0.6744, 0.1697, 0.0616], ["Se", 0.3421, 0.8367, 0.001], ["Se", 0.3414, 0.8368, 0.1219], ["W", 0.8402, 0.5027, 0.0618], ["Se", 0.5082, 0.1703, 0.0007], ["Se", 0.5079, 0.1702, 0.1224], ["W", 0.0068, 0.8368, 0.0619], ["Se", 0.6745, 0.5036, 0.001], ["Se", 0.6741, 0.5034, 0.1226], ["W", 0.0079, 0.3362, 0.0615], ["Se", 0.6746, 0.0035, 0.0006], ["Se", 0.6743, 0.0035, 0.1225], ["O", 0.7533, 0.3162, 0.4169], ["O", 0.398, 0.5893, 0.5181], ["Ta", 0.4469, 0.6224, 0.3868], ["N", 0.4968, 0.7968, 0.3554], ["O", 0.4803, 0.1776, 0.2919], ["O", 0.1613, 0.9437, 0.3608], ["N", 0.9544, 0.5153, 0.671], ["O", 0.5165, 0.313, 0.7394], ["O", 0.0168, 0.0525, 0.5911], ["Ta", 0.5577, 0.2061, 0.4224], ["O", 0.6907, 0.5118, 0.6675], ["O", 0.64, 0.8074, 0.5349], ["Ta", 0.9015, 0.395, 0.3716], ["O", 0.0574, 0.4073, 0.3243], ["O", 0.8165, 0.4525, 0.3251], ["Ta", 0.368, 0.7253, 0.2941], ["Ta", 0.6132, 0.2107, 0.755], ["O", 0.5299, 0.7347, 0.264], ["N", 0.5465, 0.073, 0.3709], ["O", 0.1563, 0.5615, 0.602], ["O", 0.6023, 0.1834, 0.6817], ["O", 0.7037, 0.1951, 0.244], ["O", 0.013, 0.9349, 0.6707], ["Ta", 0.9361, 0.2185, 0.7646], ["Ta", 0.8649, 0.4313, 0.8472], ["O", 0.9218, 0.606, 0.8091], ["O", 0.6012, 0.6338, 0.3561], ["O", 0.2689, 0.6025, 0.6894], ["O", 0.1642, 0.8379, 0.2165], ["O", 0.3112, 0.8226, 0.4116], ["O", 0.7659, 0.3304, 0.5986], ["O", 0.0557, 0.3838, 0.7319], ["Ta", 0.4398, 0.7155, 0.7148], ["O", 0.72, 0.3519, 0.7953], ["Ta", 0.148, 0.7677, 0.3826], ["O", 0.1931, 0.8558, 0.9043], ["O", 0.2446, 0.2177, 0.6645], ["N", 0.2942, 0.2841, 0.3389], ["Ta", 0.7877, 0.6606, 0.8379], ["O", 0.823, 0.8981, 0.3651], ["O", 0.5187, 0.2701, 0.5919], ["O", 0.7594, 0.2971, 0.8947], ["O", 0.3096, 0.3243, 0.5219], ["O", 0.4625, 0.5115, 0.4441], ["O", 0.0263, 0.5639, 0.8834], ["Nb", 0.5966, 0.0926, 0.2992], ["Ta", 0.292, 0.9515, 0.5505], ["O", 0.9735, 0.1249, 0.7162], ["Ta", 0.0841, 0.7354, 0.8536], ["N", 0.1891, 0.7216, 0.313], ["O", 0.8891, 0.7051, 0.3573], ["O", 0.9578, 0.8043, 0.8593], ["O", 0.2516, 0.5063, 0.4113], ["O", 0.7957, 0.2098, 0.3345], ["O", 0.5158, 0.0441, 0.4643], ["O", 0.7234, 0.0166, 0.4169], ["Ta", 0.9588, 0.8723, 0.61], ["O", 0.485, 0.073, 0.792], ["Ta", 0.5262, 0.9297, 0.4158], ["O", 0.6982, 0.6071, 0.7735], ["O", 0.4629, 0.9265, 0.2776], ["Ta", 0.5902, 0.6611, 0.4932], ["Ta", 0.8539, 0.0945, 0.366], ["O", 0.426, 0.0097, 0.5971], ["Ta", 0.7933, 0.601, 0.3012], ["O", 0.3815, 0.5746, 0.8857], ["O", 0.8995, 0.6727, 0.5975], ["N", 0.2166, 0.7929, 0.8044], ["O", 0.7233, 0.9927, 0.3073], ["O", 0.3277, 0.5484, 0.3273], ["O", 0.2699, 0.7854, 0.5227], ["O", 0.6781, 0.7327, 0.8593], ["Ta", 0.9049, 0.8226, 0.4122], ["Ta", 0.4739, 0.3239, 0.3189], ["O", 0.5718, 0.3041, 0.4834], ["N", 0.4516, 0.7218, 0.7862], ["O", 0.7403, 0.5157, 0.8764], ["N", 0.4761, 0.8714, 0.864], ["O", 0.9189, 0.6392, 0.2535], ["O", 0.3544, 0.1442, 0.4169], ["O", 0.0556, 0.3034, 0.6389], ["O", 0.7525, 0.1606, 0.7515], ["O", 0.4206, 0.8702, 0.7236], ["O", 0.5622, 0.3445, 0.3764], ["O", 0.042, 0.1487, 0.3476], ["O", 0.1928, 0.2695, 0.4289], ["O", 0.5819, 0.5163, 0.5321], ["Ta", 0.5914, 0.494, 0.724], ["Ta", 0.1957, 0.1147, 0.3877], ["O", 0.6673, 0.0376, 0.6034], ["O", 0.0371, 0.7796, 0.4348], ["Ta", 0.6653, 0.8018, 0.3125], ["O", 0.4303, 0.7445, 0.591], ["O", 0.7732, 0.8273, 0.6113], ["O", 0.0288, 0.0059, 0.4272], ["Ta", 0.4709, 0.3169, 0.5327], ["O", 0.1301, 0.8947, 0.5796], ["O", 0.7599, 0.7335, 0.4568], ["O", 0.9429, 0.3404, 0.8193], ["Nb", 0.1074, 0.6684, 0.2488], ["Ta", 0.0933, 0.4675, 0.6683], ["O", 0.0323, 0.571, 0.3923], ["O", 0.7737, 0.7523, 0.2776], ["O", 0.4708, 0.5503, 0.7129], ["Ta", 0.6042, 0.1669, 0.6159], ["Ta", 0.6215, 0.8538, 0.6028], ["O", 0.6031, 0.4743, 0.2828], ["Ta", 0.2725, 0.6339, 0.5501], ["Ta", 0.2687, 0.4203, 0.4747], ["Nb", 0.1602, 0.3563, 0.3596], ["N", 0.2685, 0.6548, 0.2316], ["Ta", 0.5014, 0.7164, 0.8538], ["Ta", 0.0717, 0.1448, 0.6555], ["O", 0.5865, 0.8068, 0.6709], ["O", 0.9705, 0.2753, 0.4006], ["O", 0.157, 0.4731, 0.5076], ["Nb", 0.8298, 0.5075, 0.629], ["Ta", 0.3998, 0.8726, 0.7956], ["O", 0.3387, 0.112, 0.5213], ["O", 0.005, 0.4851, 0.2202], ["O", 0.5181, 0.754, 0.4441], ["O", 0.966, 0.121, 0.8152], ["H", 0.8002, 0.2481, 0.2491], ["H", 0.2559, 0.9079, 0.2228], ["H", 0.9097, 0.4533, 0.2176], ["H", 0.2937, 0.6152, 0.2032], ["H", 0.447, 0.905, 0.8933], ["H", 0.1751, 0.9093, 0.927], ["H", 0.6916, 0.3065, 0.9123], ["H", 0.9677, 0.148, 0.8486]]}, "structure_after_r2scan": {"lattice_angstrom": [[11.424, 0.0, 0.0], [-5.712, 9.894, 0.0], [0.0, 0.0, 27.354]], "sites_fractional": [["W", 0.1876, 0.6801, 0.0611], ["Se", 0.8552, 0.3477, 0.0009], ["Se", 0.8533, 0.3454, 0.1223], ["W", 0.3547, 0.0138, 0.0611], ["Se", 0.0191, 0.6789, 0.0006], ["Se", 0.0203, 0.6797, 0.1221], ["W", 0.1878, 0.1819, 0.061], ["Se", 0.8542, 0.8469, 0.0002], ["Se", 0.854, 0.847, 0.1227], ["W", 0.355, 0.5142, 0.0604], ["Se", 0.0204, 0.1806, 0.0], ["Se", 0.0211, 0.1804, 0.1224], ["W", 0.5217, 0.8473, 0.0611], ["Se", 0.1873, 0.5137, 0.9996], ["Se", 0.1886, 0.5131, 0.1215], ["W", 0.5206, 0.3471, 0.0612], ["Se", 0.187, 0.0142, 0.0008], ["Se", 0.188, 0.0152, 0.1219], ["W", 0.6878, 0.6806, 0.0614], ["Se", 0.3548, 0.3476, 0.9996], ["Se", 0.3542, 0.348, 0.1221], ["W", 0.8542, 0.0136, 0.0613], ["Se", 0.5222, 0.6814, 0.9997], ["Se", 0.5207, 0.6803, 0.1222], ["W", 0.6873, 0.1798, 0.0613], ["Se", 0.3548, 0.8466, 0.0002], ["Se", 0.3551, 0.8475, 0.122], ["W", 0.8532, 0.513, 0.0617], ["Se", 0.5213, 0.1808, 0.0001], ["Se", 0.5206, 0.1802, 0.1223], ["W", 0.0201, 0.8467, 0.0615], ["Se", 0.6876, 0.5138, 0.0003], ["Se", 0.6866, 0.5134, 0.1227], ["W", 0.0213, 0.347, 0.0613], ["Se", 0.6881, 0.014, 1.0], ["Se", 0.6876, 0.0134, 0.1225], ["O", 0.7546, 0.3177, 0.4173], ["O", 0.397, 0.5879, 0.5183], ["Ta", 0.4508, 0.6238, 0.3872], ["N", 0.5022, 0.7991, 0.3571], ["O", 0.4859, 0.1821, 0.2937], ["O", 0.1582, 0.9424, 0.362], ["N", 0.9463, 0.5195, 0.6654], ["O", 0.5043, 0.3027, 0.7385], ["O", 0.016, 0.0542, 0.59], ["Ta", 0.5589, 0.2076, 0.4226], ["O", 0.6832, 0.5083, 0.667], ["O", 0.6391, 0.8002, 0.5386], ["Ta", 0.9026, 0.3946, 0.3721], ["O", 0.0599, 0.4056, 0.3248], ["O", 0.8184, 0.4524, 0.3257], ["Ta", 0.3695, 0.7297, 0.2955], ["Ta", 0.5972, 0.1988, 0.7556], ["O", 0.5335, 0.7359, 0.2657], ["N", 0.549, 0.0736, 0.3719], ["O", 0.1544, 0.5567, 0.6015], ["O", 0.6003, 0.183, 0.6814], ["O", 0.708, 0.1922, 0.2448], ["O", 0.0154, 0.9378, 0.6701], ["Ta", 0.9168, 0.2057, 0.7639], ["Ta", 0.8549, 0.4204, 0.8478], ["O", 0.9097, 0.5923, 0.809], ["O", 0.6025, 0.6322, 0.356], ["O", 0.2504, 0.59, 0.6921], ["O", 0.1672, 0.8453, 0.2173], ["O", 0.3128, 0.8227, 0.4122], ["O", 0.7573, 0.328, 0.5964], ["O", 0.023, 0.3726, 0.7289], ["Ta", 0.4254, 0.7031, 0.7152], ["O", 0.7077, 0.338, 0.7951], ["Ta", 0.1491, 0.7681, 0.3839], ["O", 0.1833, 0.8455, 0.9031], ["O", 0.2398, 0.2255, 0.6644], ["N", 0.2961, 0.2866, 0.3393], ["Ta", 0.7745, 0.6477, 0.8373], ["O", 0.8252, 0.8976, 0.3672], ["O", 0.5098, 0.2671, 0.5929], ["O", 0.7495, 0.2851, 0.8944], ["O", 0.3082, 0.323, 0.522], ["O", 0.4624, 0.5117, 0.4445], ["O", 0.0164, 0.5527, 0.8828], ["Nb", 0.6015, 0.0965, 0.3], ["Ta", 0.2895, 0.9497, 0.5502], ["O", 0.9629, 0.1209, 0.714], ["Ta", 0.0721, 0.7245, 0.8536], ["N", 0.1945, 0.7263, 0.314], ["O", 0.8912, 0.7042, 0.3589], ["O", 0.945, 0.7921, 0.8582], ["O", 0.2543, 0.5073, 0.4117], ["O", 0.7977, 0.2106, 0.3357], ["O", 0.5164, 0.0448, 0.4648], ["O", 0.7273, 0.0204, 0.4186], ["Ta", 0.9578, 0.8749, 0.6097], ["O", 0.4676, 0.0613, 0.793], ["Ta", 0.5296, 0.9305, 0.4173], ["O", 0.6854, 0.5928, 0.7726], ["O", 0.4686, 0.9298, 0.2792], ["Ta", 0.5912, 0.6603, 0.4948], ["Ta", 0.8558, 0.0935, 0.3672], ["O", 0.4215, 0.0082, 0.5976], ["Ta", 0.7962, 0.6024, 0.3016], ["O", 0.3636, 0.5572, 0.8845], ["O", 0.8889, 0.6754, 0.5947], ["N", 0.2029, 0.7829, 0.8033], ["O", 0.7276, 0.9937, 0.3094], ["O", 0.3322, 0.5526, 0.3282], ["O", 0.2674, 0.7833, 0.5227], ["O", 0.6616, 0.7156, 0.8591], ["Ta", 0.9065, 0.8216, 0.4137], ["Ta", 0.479, 0.3284, 0.3194], ["O", 0.5728, 0.3014, 0.4845], ["N", 0.437, 0.706, 0.7856], ["O", 0.7288, 0.5029, 0.8757], ["N", 0.4589, 0.8553, 0.8638], ["O", 0.9207, 0.6397, 0.2537], ["O", 0.3576, 0.1482, 0.4154], ["O", 0.0418, 0.2981, 0.6371], ["O", 0.7317, 0.1398, 0.7526], ["O", 0.4081, 0.8588, 0.7243], ["O", 0.5657, 0.3492, 0.3772], ["O", 0.0447, 0.1466, 0.349], ["O", 0.1929, 0.269, 0.4291], ["O", 0.581, 0.5135, 0.5325], ["Ta", 0.5779, 0.4836, 0.7225], ["Ta", 0.1941, 0.1144, 0.3882], ["O", 0.6635, 0.0356, 0.6049], ["O", 0.0403, 0.7799, 0.4367], ["Ta", 0.6678, 0.8023, 0.3131], ["O", 0.427, 0.7411, 0.5921], ["O", 0.7737, 0.8351, 0.6152], ["O", 0.0302, 0.0048, 0.4292], ["Ta", 0.4674, 0.3129, 0.5328], ["O", 0.1292, 0.8945, 0.5804], ["O", 0.7615, 0.733, 0.4586], ["O", 0.9304, 0.3282, 0.8182], ["Nb", 0.1114, 0.6773, 0.2493], ["Ta", 0.0786, 0.4615, 0.6673], ["O", 0.0347, 0.5712, 0.3926], ["O", 0.7813, 0.7567, 0.2796], ["O", 0.458, 0.5411, 0.7106], ["Ta", 0.6008, 0.1653, 0.6158], ["Ta", 0.6173, 0.8517, 0.6062], ["O", 0.6079, 0.4765, 0.2824], ["Ta", 0.2706, 0.6326, 0.5502], ["Ta", 0.2693, 0.4212, 0.4748], ["Nb", 0.1644, 0.3576, 0.3601], ["N", 0.2764, 0.6656, 0.2332], ["Ta", 0.4848, 0.6997, 0.8539], ["Ta", 0.0668, 0.1455, 0.6547], ["O", 0.5786, 0.8008, 0.673], ["O", 0.9726, 0.2753, 0.4013], ["O", 0.1563, 0.473, 0.5071], ["Nb", 0.818, 0.5079, 0.625], ["Ta", 0.3862, 0.8626, 0.7958], ["O", 0.337, 0.1094, 0.5201], ["O", 0.018, 0.4956, 0.2204], ["O", 0.5224, 0.7561, 0.4456], ["O", 0.9525, 0.1076, 0.8123], ["H", 0.8017, 0.2629, 0.2455], ["H", 0.2599, 0.9172, 0.2207], ["H", 0.9299, 0.4725, 0.2079], ["H", 0.2903, 0.6228, 0.2028], ["H", 0.412, 0.8751, 0.8917], ["H", 0.1721, 0.9019, 0.9268], ["H", 0.6783, 0.2846, 0.9134], ["H", 0.9644, 0.1326, 0.8462]]}, "definitions": "The barrier for holes is the channel's valence edge less the insulator's, and that for electrons is the insulator's conduction edge less the channel's. By our own rule, the glass's valence edge passes over one filled level for every 20 anions, which in oxides usually puts it 0.2 to 0.7 eV under the highest, and with nitrogen can put it further. Its conduction edge passes over up to as many empty levels that are spread over fewer than ten atoms.", "run_times": ["r²SCAN and HSE06 on the channel in our DFT code, 2 runs (3 to 12 atoms): 24 to 45 s each on 16 vCPUs (AMD EPYC, Intel Xeon).", "melt, quench and vibrations of the glass with PET-MAD, 6 runs (98 atoms): 1,876 to 2,404 s each on 4 vCPUs (AMD EPYC).", "r²SCAN relaxation of the glass in our DFT code, 6 runs (98 atoms): 237 to 510 s each on 16 vCPUs (AMD EPYC, Intel Xeon).", "levels of the glass in our DFT code, once with HSE06 and twice with dielectric-dependent PBE0, 6 runs (98 atoms): 251 to 741 s each on 16 vCPUs (AMD EPYC, Intel Xeon).", "melt and quench of the film with PET-MAD, 16 runs (130 atoms): 997 to 2,521 s each on 4 vCPUs (AMD EPYC, Intel Xeon).", "relaxation of the sheet on the film with PET-MAD and D3, 16 runs (166 atoms): 310 to 931 s each on 4 vCPUs (AMD EPYC, Intel Xeon).", "r²SCAN+rVV10 relaxation of the stack in our DFT code, 16 runs (166 atoms): 125 to 437 s each on 16 vCPUs (AMD EPYC, Intel Xeon)."]}